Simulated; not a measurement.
{"formula": "NiO2", "space_group": "P-3m1", "property": "lattice thermal conductivity", "of": {"temperature_K": 300}, "method": {"name": "the phonons' Boltzmann equation with three-phonon, four-phonon and isotope scattering, and wave-like tunnelling between branches, on forces from r²SCAN+U+rVV10", "program": "The DFT code, phono3py 4.13 and FourPhonon 1.3, with our own scripts for the force constants", "known_error": "In our test of r²SCAN+rVV10 near 300 K on 14 crystals of layers or chains, and none of molecules, it was typically a factor of 1.4 from the measured value, and mostly too high."}, "notes": ["The conductivity is a mean over directions, for the perfect lattice as it is at 0 K, whether or not that survives to this temperature.", "The force constants were fitted to the forces in 96 randomly displaced supercells, with Born charges found by perturbation theory with r²SCAN+U.", "Across weak bonds the value is the least sure: in three layered crystals, other random supercells moved it by 11 to 24%, and the ratio of the best direction to the worst by up to 37%.", "The strongest bonds set the cubic forces' share, which says little of a loosely held atom.", "The carriers' medians are weighted by the heat that each mode carries, and that of the free path needn't be the product of the other two. These medians follow whichever modes still carry the heat, so more scattering can raise them.", "The carriers' speed along a direction is only its part that way, and the figures that name no direction are of the mean.", "Branches are counted from the lowest at each wavevector.", "The phonons' mesh has 5,733 wavevectors, and a listed mode's share of the heat is that of all its equivalent wavevectors together. The modes nearest Γ also stand for the longer waves that the mesh misses, so their shares, and those of the lowest frequencies, depend on the mesh.", "The grains' walls are taken to scatter every phonon. The values by axis within one grain have the bulk crystal's tunnelling.", "Wavevectors q are in the reciprocal axes of the conventional cell.", "The remaining notes are on the crystal's structure and ground state.", "In a compound of low-spin Fe, Co or Ni without moments, the gap in r²SCAN+U+rVV10 can be too wide as well as too narrow."], "caution": "Some of these results are doubtful; see the notes after them.", "values": {"conductivity_W_per_m_K": 280, "conductivity_by_axis_W_per_m_K": {"a": 410, "b": 410, "c": 5.6}, "isotopically_pure_conductivity_W_per_m_K": 340, "conductivity_in_100_nm_grains_W_per_m_K": 96, "conductivity_by_axis_within_one_100_nm_grain_W_per_m_K": {"a": 140, "b": 140, "c": 2.2}, "frequency_below_which_heat_is_carried_in_100_nm_grains_cm-1": {"50%": 204, "90%": 384}, "percent_of_heat_by_the_lowest_three_branches_in_100_nm_grains": 94, "lattice_thermal_diffusivity_mm2_per_s": 100, "isochoric_heat_capacity_MJ_per_m3_K": 2.78, "heat_carriers": {"median_free_path_nm": 200, "median_speed_km_per_s": 5.4, "median_lifetime_ps": 27, "percent_of_heat_capacity_that_carries_half_the_heat": 7.9}, "heat_carriers_along_the_best_direction": {"median_speed_km_per_s": 4.6, "median_lifetime_ps": 27, "percent_of_heat_capacity_that_carries_half_the_heat": 4.8}, "heat_carriers_along_the_worst_direction": {"median_speed_km_per_s": 1.5, "median_lifetime_ps": 40, "percent_of_heat_capacity_that_carries_half_the_heat": 0.32}, "frequency_below_which_heat_is_carried_cm-1": {"50%": 170, "90%": 320}, "percent_of_heat_by_frequency_cm-1": {"0 to 50": 4, "50 to 100": 15, "100 to 150": 20, "150 to 200": 23, "200 to 250": 17, "250 to 300": 9, "300 to 350": 4, "350 to 400": 3, "over 400": 4}, "percent_of_heat_by_branch": {"1": 28, "2": 35, "3": 34, "4": 1, "5": 1, "6": 0, "7 to 9": 1}, "modes_that_carry_the_most_heat": [{"branch": 3, "at": "q = (1/21, 0, 0)", "equivalent_wavevectors": 6, "frequency_cm-1": 58, "speed_km_per_s": 8.8, "lifetime_ps": 180, "percent_of_heat": 1.9}, {"branch": 3, "at": "q = (1/21, 0, 1/13)", "equivalent_wavevectors": 6, "frequency_cm-1": 58, "speed_km_per_s": 8.6, "lifetime_ps": 190, "percent_of_heat": 1.7}, {"branch": 3, "at": "q = (0, 1/21, 1/13)", "equivalent_wavevectors": 6, "frequency_cm-1": 60, "speed_km_per_s": 8.6, "lifetime_ps": 120, "percent_of_heat": 1.1}, {"branch": 2, "at": "q = (0, 1/21, 1/13)", "equivalent_wavevectors": 6, "frequency_cm-1": 35, "speed_km_per_s": 5.3, "lifetime_ps": 270, "percent_of_heat": 0.9}, {"branch": 3, "at": "q = (1/21, 0, 2/13)", "equivalent_wavevectors": 6, "frequency_cm-1": 59, "speed_km_per_s": 8.2, "lifetime_ps": 140, "percent_of_heat": 0.9}, {"branch": 2, "at": "q = (1/21, 0, 0)", "equivalent_wavevectors": 6, "frequency_cm-1": 36, "speed_km_per_s": 5.5, "lifetime_ps": 200, "percent_of_heat": 0.8}, {"branch": 3, "at": "q = (1/21, 1/21, 1/13)", "equivalent_wavevectors": 12, "frequency_cm-1": 101, "speed_km_per_s": 8.5, "lifetime_ps": 60, "percent_of_heat": 0.8}, {"branch": 3, "at": "q = (1/21, 1/21, 2/13)", "equivalent_wavevectors": 12, "frequency_cm-1": 102, "speed_km_per_s": 8.4, "lifetime_ps": 51, "percent_of_heat": 0.6}], "heat_capacity_weighted_anharmonic_linewidth_percent_of_frequency": 0.17, "cubic_forces_at_classical_thermal_displacements_percent_of_harmonic": 11, "four_phonon_percent_of_heat_carrying_phonons_scattering": 3, "tunnelling_percent_of_conductivity": 0}, "structure": {"cell": {"a": 2.77, "c": 4.35}, "sites": [["Ni", "1a", 0, 0, 0], ["O", "2d", "1/3", "2/3", 0.2171]], "relaxed_in": "r²SCAN+U+rVV10 (U = 2.4 eV on Ni)", "starting_structure": "a guess, made by putting other elements into another crystal's structure, and relaxing or resizing it with learned potentials"}, "ground_state": {"method": "r²SCAN+U+rVV10", "program": "dft", "energy_above_hull_meV_per_atom": 156, "magnetic_order": "none"}, "notes_on_the_results": {"notes": ["The conductivity would be 7% higher without four-phonon scattering, and 28% lower in the relaxation-time approximation.", "Our own correction for the longest sound waves, which phono3py's mesh samples poorly, gives 3% of the conductivity.", "By the fitted force constants, the lowest optical mode at Γ is 545 cm⁻¹, moving the atoms mostly perpendicular to c, with 100% of its kinetic energy on O; and the lowest mode of the waves that double the cell, at A, is 37 cm⁻¹, moving the atoms mostly perpendicular to c, with 66% of its kinetic energy on Ni and 34% on O. Under 40 cm⁻¹ the fit can be off by tens of cm⁻¹, and can hide a weak instability.", "A separate calculation of its harmonic spectrum, by frozen waves, found no imaginary mode at its own wavevectors.", "The remaining notes are on the crystal's structure and ground state.", "The crystal's relaxation began in space group C2/m with 3 atoms in the primitive cell, and ended within 0.03 Å of the higher symmetry of space group P-3m1."]}, "run_times": {"this_property": ["Drawing of randomly displaced supercells: 1 s on 4 vCPUs (Intel Xeon).", "r²SCAN+U+rVV10 single point, 20 runs: from 7 s (30 atoms, 24 k-points) to 20 s (30 atoms, 60 k-points) on 16 vCPUs (AMD EPYC), summing to 3.6 min.", "r²SCAN+U+rVV10 single point, 80 runs: from 8 s (21 atoms, 24 k-points) to 24 s (24 atoms, 32 k-points) on 4 vCPUs (AMD EPYC), summing to 20 min.", "r²SCAN+U DFPT permittivity and Born charges with their ground state (3 atoms, 480 k-points, 3,840-point k-mesh for the field's response in a reduced basis, 7,040-point k-mesh for the sum of the electric susceptibility): 5.6 min on 4 vCPUs (AMD EPYC).", "phono3py and FourPhonon, phonon Boltzmann transport with three-phonon scattering and randomly sampled four-phonon processes, after a fit of force constants to given forces (3 atoms, 5,733 three-phonon q-points): 5.8 min on 16 vCPUs (AMD EPYC).", "Together these used 4.2 vCPU-hours."]}}